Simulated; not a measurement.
{"material": "amorphous Al₃O₃N", "defect": "H in place of O", "method": "These results are calculated by density functional theory, in the hybrid HSE06 unless a key names another functional. The film is modelled by 6 periodic cells, with no surface, which were chosen from 12 for a low energy and a wide gap. First the learned potential PET-MAD-S 1.6 quenched them from the melt at about 60 K/ps, with springs to keep hot anions from pairing. r²SCAN then aged each by keeping whichever of over 100 local disturbances lowered it, and r²SCAN+rVV10 relaxed it to zero stress. Plain r²SCAN then relaxed its atoms once more. Each site is a random O atom of a cell. The film only relaxes about the defect, and isn't melted or annealed with it, so an impurity that was there during growth may be bonded otherwise. Our plane-wave PAW DFT code relaxed each charge at fixed volume and spin, first in r²SCAN (500 eV) from distorted starts and from the neighbouring charges' structures, and then in HSE06 (450 eV) from the best of those, at the k-point (¼, ¼, ¼), with Γ too for the band edges. Spin–orbit coupling and zero-point motion are left out. Charged cells have Kumagai and Oba's correction, and vertical levels that of Gake et al., both in our own code, with the film's dielectric constants from perturbation theory in r²SCAN, at Γ in one to three of its cells.", "known_error": "In our tests, mostly on vacancies, H and main-group guests in oxides and nitrides, a site's thermodynamic level in HSE06 moved by 0.05 eV in VASP at the same structures (root mean square), by 0.2 in a cell four times as large, and by 0.2 with 60% more starts, which moved a mean of six sites by 0.1. Most hardly moved, and a few by 1 eV or more. Those starts moved HSE06's vertical levels by 0.4 eV, and formation energies in both HSE06 and r²SCAN by 0.2, apart from two sites in Si₃N₄. Where we compared them, HSE06's gaps of such cells lay from about 1.5 eV under measured ones (SiO₂ and AlN) to about 1 over (Nb₂O₅), so whether a level near an edge is in a real film's gap isn't settled.", "check_against_measurements": "We found no measured level of an identified defect in an amorphous nitride. In HSE06, eleven vertical levels in amorphous oxides were 0.9 eV from measured absorption, photoemission and detrapping energies (root mean square), which misses our bar of 0.6, though an absorption also has the attraction that these leave out. The error in a change was 1.2 eV, against 2.1 for predicting none. HSE06's thermodynamic levels in two silicate glasses failed against redox potentials in melts: under 80% of pairs were in order, and changes were worse than predicting none. A melt compensates each charge and these cells don't, and the errors follow the defect's charge, by about 1 eV for each unit.", "definitions": "A level is the Fermi level at which two relaxed charges are equal in energy, whatever barrier lies between them. A vertical level keeps the atoms of its first charge, and has no attraction between electron and hole. Each method's edges are its own highest filled and lowest empty levels of the same cell with nothing added. They can be tail states, and they and the film's own traps can lie on the miscoordinated atoms that a fast quench leaves. U is the level at which a charge gains an electron less that at which it loses one. It is given only at sites where every carrier is on or beside the defect, so its mean needn't be the difference of the mean levels. A carrier counts as spread if under about half of it lies in a sphere of 15 atoms' volume. So small a cell can't hold a shallow, hydrogen-like state. A state with no unpaired electron is spin-restricted. Each method has its own state of each charge, which is the lowest that it found, except that one with a spread carrier has to be 0.7 eV lower to count, and one with a carrier trapped elsewhere 0.5 eV. Charges that weren't tried can be lower, as the film itself can trap further carriers. A bond is any contact within 0.45 Å of the covalent radii's sum that no third atom bridges at over 80°. Formation energies have the Fermi level at the method's own valence edge, and exchange atoms with H₂ molecules and O₂ molecules. They leave out what the glass itself gained, where undoing the defect shows a gain. An atom's spin or share is that in its Voronoi cell.", "charges_tried": ["+1", "0", "−1"], "site": "5 of 6", "place_angstrom": [8.49, 3.98, 0.65], "bonds_of_the_O_that_was_there_in_r2scan": "Al at 1.74, Al at 1.82, Al at 1.85 Å", "the_host_cells_atoms_by_number_of_bonds_in_r2scan": {"Al": {"4": 36, "5": 11, "6": 1}, "N": {"3": 1, "4": 15}, "O": {"2": 4, "3": 42, "4": 2}}, "structure_before_relaxing_made_from_the_r2scan_host": {"lattice_angstrom": [[10.747, 0.063, -0.013], [0.063, 10.607, -0.083], [-0.013, -0.084, 10.771]], "positions_angstrom": {"Al1": [4.97, 9.15, 8.51], "Al2": [7.06, 2.81, 0.68], "Al3": [4.66, 8.44, 1.82], "Al4": [0.0, 4.82, 3.97], "Al5": [1.04, 0.52, 3.96], "Al6": [10.38, 3.43, 6.96], "Al7": [1.44, 8.41, 1.84], "Al8": [4.09, 1.99, 5.47], "Al9": [0.85, 1.63, 9.69], "Al10": [5.42, 4.84, 6.06], "Al11": [10.29, 10.41, 0.1], "Al12": [6.52, 3.32, 3.67], "Al13": [8.09, 8.86, 5.52], "Al14": [4.03, 7.39, 6.82], "Al15": [5.73, 10.06, 4.16], "Al16": [8.5, 2.11, 8.92], "Al17": [7.48, 10.3, 1.66], "Al18": [2.21, 3.86, 5.64], "Al19": [1.38, 2.98, 1.75], "Al20": [2.85, 3.93, 10.62], "Al21": [6.45, 6.98, 9.17], "Al22": [5.55, 5.58, 1.44], "Al23": [3.93, 1.57, 8.52], "Al24": [3.11, 9.58, 5.5], "Al25": [1.36, 7.62, 8.22], "Al26": [2.93, 4.55, 7.99], "Al27": [8.13, 5.8, 4.82], "Al28": [8.09, 5.38, 10.43], "Al29": [6.74, 0.98, 6.61], "Al30": [8.04, 4.92, 7.69], "Al31": [2.77, 5.56, 2.85], "Al32": [5.24, 0.34, 0.28], "Al33": [8.39, 7.1, 2.32], "Al34": [9.85, 7.68, 10.35], "Al35": [8.19, 9.63, 8.49], "Al36": [1.31, 1.1, 6.67], "Al37": [2.24, 10.04, 9.14], "Al38": [3.59, 6.93, 9.96], "Al39": [9.07, 2.25, 4.69], "Al40": [5.78, 6.73, 4.04], "Al41": [5.72, 4.04, 9.25], "Al42": [9.47, 7.08, 7.56], "Al43": [1.74, 6.68, 5.58], "Al44": [10.71, 9.27, 6.23], "Al45": [2.51, 0.35, 1.35], "Al46": [9.08, 4.17, 2.27], "Al47": [4.35, 2.81, 2.24], "Al48": [9.7, 10.02, 3.06], "N49": [9.24, 5.75, 3.33], "N50": [5.91, 3.66, 1.81], "N51": [2.95, 3.99, 1.75], "N52": [4.0, 3.32, 9.25], "N53": [6.61, 4.83, 4.68], "N54": [4.24, -0.02, 9.52], "N55": [9.12, 3.63, 8.21], "N56": [8.16, 6.39, 8.83], "N57": [1.42, 10.25, 5.49], "N58": [4.75, 7.25, 8.58], "N59": [3.85, 3.96, 6.37], "N60": [9.0, 8.8, 7.11], "N61": [6.22, 5.45, 10.39], "N62": [1.72, 5.2, 4.48], "N63": [1.32, 0.25, -0.03], "N64": [2.1, 1.23, 8.31], "O65": [7.52, 2.08, 5.53], "O66": [9.13, 9.28, 9.92], "O67": [1.01, 9.34, 7.9], "O68": [10.09, 1.07, 3.94], "O69": [2.93, 7.86, 5.21], "O70": [4.04, 9.2, 6.99], "O71": [0.74, 9.66, 2.88], "O72": [10.42, 1.7, 6.7], "O73": [3.06, 9.29, 1.68], "O74": [5.86, 9.45, 1.0], "O75": [5.13, 6.57, 5.79], "O76": [7.7, 0.71, 8.09], "O77": [1.78, 1.45, 2.58], "O78": [8.43, 8.83, 2.4], "O79": [6.71, 9.99, 5.69], "O80": [4.35, 7.02, 0.79], "O81": [6.93, 2.8, 9.66], "O82": [8.91, 5.81, 6.4], "O83": [6.84, 1.05, 0.6], "O84": [5.02, 1.48, 6.99], "O85": [0.05, 3.76, 2.51], "O86": [1.3, 4.02, 7.21], "O87": [2.51, 6.42, 7.27], "O88": [9.2, 0.27, 1.57], "O89": [2.66, 5.43, 9.67], "O90": [10.09, 3.72, 5.17], "O91": [0.35, 7.38, 6.38], "O92": [10.68, 6.99, 8.93], "O93": [6.71, 6.59, 2.32], "O94": [8.23, 2.95, 3.2], "O95": [4.47, 5.87, 3.07], "O96": [2.22, 2.11, 5.33], "O97": [6.73, 0.32, 3.23], "O98": [5.18, 8.48, 3.53], "O99": [2.46, 8.22, 9.53], "O100": [0.21, 8.56, 0.61], "O101": [9.58, 9.32, 4.72], "O102": [4.84, 2.6, 3.97], "O103": [6.29, 4.57, 7.62], "O104": [1.75, 6.79, 2.25], "O105": [9.85, 1.3, 9.79], "O106": [1.32, 3.09, -0.06], "O107": [6.67, 8.85, 8.88], "O108": [7.43, 7.43, 4.73], "O109": [4.07, 1.28, 1.29], "O110": [8.97, 6.67, 0.65], "O111": [4.11, 0.18, 4.8], "H112": [8.49, 3.98, 0.65]}}, "gap_in_hse06_ev": 4.52, "gap_in_r2scan_ev": 3.7, "levels": [{"charges": "+1/0", "above_valence_edge_in_hse06_ev": 3.72, "below_conduction_edge_in_hse06_ev": 0.8, "above_valence_edge_in_r2scan_ev": 3.02}, {"charges": "0/−1", "above_valence_edge_in_hse06_ev": 2.85, "below_conduction_edge_in_hse06_ev": 1.67, "above_valence_edge_in_r2scan_ev": 2.35}, {"charges": "+1/−1", "above_valence_edge_in_hse06_ev": 3.29, "below_conduction_edge_in_hse06_ev": 1.23, "above_valence_edge_in_r2scan_ev": 2.69}], "u_by_charge_in_hse06_ev": {"0": -0.87}, "states_in_hse06": [{"charge": "+1", "unpaired_electrons": 0, "lowest_of_the_charges_tried_at_fermi_levels": "below 3.29 eV", "formation_energy_in_hse06_ev": 3.12, "formation_energy_in_r2scan_ev": 3.96, "correction_included_in_hse06_ev": 0.13, "bonds_of_the_added_H": "Al at 1.67, Al at 1.73 Å", "unpaired_electrons_tried_in_either_method": [0], "starts": {"HSE06": 1, "r²SCAN": 8}, "largest_force_ev_per_angstrom": 0.039, "relaxed_positions_of_atoms_that_moved_over_0.15_angstrom": {"Al2": [6.97, 2.64, 0.95], "Al12": [6.43, 3.42, 3.49], "Al28": [8.07, 5.54, 10.44], "Al39": [9.37, 2.04, 5.19], "Al41": [5.81, 4.03, 9.38], "N50": [5.68, 3.71, 1.7], "O65": [7.69, 2.0, 5.57], "O81": [7.18, 2.97, 9.97], "O94": [7.96, 3.0, 2.47], "H112": [8.88, 4.34, 0.51]}}, {"charge": "0", "unpaired_electrons": 1, "carriers": "on or beside the defect", "formation_energy_in_hse06_ev": 6.85, "formation_energy_in_r2scan_ev": 6.98, "bonds_of_the_added_H": "Al at 1.66, Al at 1.76 Å", "atoms_with_most_spin": [{"atom": "Al28", "spin": 0.32, "from_the_added_atom_angstrom": 3.0, "bonds": "O at 1.76, N at 1.86, N at 1.89 Å"}, {"atom": "Al46", "spin": 0.23, "from_the_added_atom_angstrom": 1.8, "bonds": "H at 1.76, O at 1.76, O at 1.81, N at 1.98 Å"}, {"atom": "H112", "spin": 0.15}], "unpaired_electrons_tried_in_either_method": [1], "starts": {"HSE06": 1, "r²SCAN": 12}, "largest_force_ev_per_angstrom": 0.036, "relaxed_positions_of_atoms_that_moved_over_0.15_angstrom": {"Al2": [7.1, 2.62, 0.76], "Al28": [8.07, 5.52, 10.5], "O81": [7.07, 2.89, 9.78], "O83": [6.79, 0.92, 0.52], "O110": [8.93, 6.83, 0.66], "H112": [8.73, 2.92, 0.92]}}, {"charge": "−1", "unpaired_electrons": 0, "carriers": "on or beside the defect", "lowest_of_the_charges_tried_at_fermi_levels": "above 3.29 eV", "formation_energy_in_hse06_ev": 9.7, "formation_energy_in_r2scan_ev": 9.33, "correction_included_in_hse06_ev": 0.25, "bonds_of_the_added_H": "Al at 1.61, Al at 1.91 Å", "shortest_new_or_shortened_unbridged_contacts_between_the_films_cations": ["Al28–Al46 at 2.65 Å"], "unpaired_electrons_tried_in_either_method": [0, 2], "starts": {"HSE06": 1, "r²SCAN": 18}, "largest_force_ev_per_angstrom": 0.034, "relaxed_positions_of_atoms_that_moved_over_0.15_angstrom": {"Al2": [7.13, 2.63, 0.75], "Al28": [8.07, 5.49, 10.67], "Al46": [8.98, 4.22, 1.99], "O78": [8.27, 8.9, 2.59], "O81": [7.05, 2.88, 9.76], "O83": [6.75, 0.92, 0.51], "O94": [8.24, 3.12, 3.24], "O97": [6.6, 0.41, 3.15], "O110": [8.76, 7.03, 0.68], "H112": [8.72, 2.61, 0.99]}}]}